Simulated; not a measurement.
{"formula": "CaNi2O4", "space_group": "Pnma", "property": "plasma frequency and Fermi velocity", "method": {"name": "r²SCAN+U (U = 2.4 eV on Ni)", "program": "The DFT code and BoltzTraP2 26.3.1", "known_error": "In our tests on 28 metals, its plasma frequencies missed the measured ones by 13% in the median and were mostly too high, most of all in the magnets Fe and FeSn, at 1.7 and 2.6 times the measured."}, "notes": ["BoltzTraP2 interpolated the bands from 360 irreducible k-points. The sums over the Fermi surface are at 300 K, without spin–orbit coupling. The plasma frequency is Drude's, unscreened. All electrons are taken to have one mean free path λ, which isn't calculated. Correlations that make electrons heavier are left out.", "These figures depend on the U, and this method can leave a real Mott insulator metallic.", "These are the figures of the magnetic order that is given, and can change much with that order.", "The remaining notes are on the crystal's structure and ground state.", "r²SCAN+U can choose the wrong magnetic order, or give one to a crystal that really has none."], "caution": "The crystal's structure or ground state is in some doubt; see the notes after the results.", "values": {"plasma_frequency_eV": 1.53, "rms_fermi_velocity_1e5_m_per_s": 1.8, "resistivity_times_mean_free_path_1e-16_ohm_m2": 40.7, "lowest_plasma_frequency_eV": 0.94, "highest_plasma_frequency_eV": 2.29, "resistivity_times_mean_free_path_along_best_axis_1e-16_ohm_m2": 18.0, "resistivity_times_mean_free_path_along_worst_axis_1e-16_ohm_m2": 115, "spin_polarisation_of_current_percent": 100}, "structure": {"cell": {"a": 8.912, "b": 2.981, "c": 10.395}, "sites": [["Ca", "4c", 0.2432, 0.25, 0.1603], ["Ni", "4c", 0.0607, 0.25, 0.3878], ["Ni", "4c", 0.0829, 0.25, 0.9003], ["O", "4c", 0.0808, 0.25, 0.5744], ["O", "4c", 0.2919, 0.25, 0.842], ["O", "4c", 0.3855, 0.25, 0.5234], ["O", "4c", 0.4742, 0.25, 0.2868]], "relaxed_in": "r²SCAN+U (U = 2.4 eV on Ni)", "starting_structure": "a calculated one from the Materials Project"}, "ground_state": {"method": "r²SCAN+U", "program": "dft", "energy_above_hull_meV_per_atom": 10, "magnetic_order": "ferromagnetic"}, "notes_on_the_results": {"notes": ["The plasma frequency is 2.29 eV along b, 0.95 along a and 0.94 along c, with a root mean square of 1.53.", "The resistivity times λ is 18.0 × 10⁻¹⁶ Ω m² along b, 105 along a and 115 along c, with a harmonic mean of 40.7.", "The mean plasma frequency is 1.53 eV for the majority spin and 0.00 eV for the minority spin, which add in squares. In these sums the two spins have 0.27 and 0.00 states per eV and atom. With one relaxation time, the current's spin polarisation is 100%, in favour of the majority spin.", "The remaining notes are on the crystal's structure and ground state.", "The crystal comes out as a metal with its U, which suits insulators: a U favours moments, and an order of charges or orbitals that would open a gap can be missed."]}, "run_times": {"this_property": ["r²SCAN+U single point with band energies, 8 runs (28 atoms, 352 k-points, spin-polarised): from 48 s (bands at 60 k-points) to 95 s (bands at 180 k-points) on 16 vCPUs (AMD EPYC), summing to 10 min.", "BoltzTraP2, band interpolation and Boltzmann transport, 3 runs (28 atoms, 14 bands): from 3 s (60 irreducible k-points) to 5 s (360 irreducible k-points) on 4 vCPUs (AMD EPYC), summing to 11 s.", "Together these used 2.7 vCPU-hours."]}}